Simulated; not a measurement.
{"formula": "Hf3ZrC2Se2", "space_group": "P3m1", "property": "optical response and colour of a metal", "method": {"name": "r²SCAN", "program": "dft", "known_error": "In our tests on 21 metals, its reflectance near 633 nm missed the measured one by 4 percentage points in the median, but by 19 to 28 in copper, TiN and AuAl₂, and in an earlier test by 38 in VN."}, "notes": ["The spectrum is that of independent particles, without local fields or spin–orbit coupling. The free electrons' damping isn't calculated, but taken as 0.1 eV. The transitions between bands are smeared by 0.1 eV, and their lifetimes, which would smooth peaks and dips, are left out.", "A reflectance is a flat surface's at normal incidence, and the colour is that of its mirror reflection in daylight. They and ε are means over polarisations. The film is free-standing and has that mean ε, and the sunlight is AM1.5G. The sphere is far smaller than the wavelength, and a value for a range is a mean over photon energy.", "The lowest plasmon is taken as the first energy at which ε₁ rises through zero with an ε₂ under 2, or under 5 if that zero is sharp. The strongest peak of energy loss can lie far higher. Over 8 eV ε₁ often grazes zero, so the plasmon can be many eV wide, and another zero could have counted. Its energy hasn't been tested against measurement."], "values": {"unscreened_plasma_energy_of_free_electrons_eV": 3.13, "least_unscreened_plasma_energy_over_polarisations_eV": 2.41, "polarisation_of_plasmon_and_onset": "across c", "lowest_plasmon_eV": 21.04, "interband_onset_eV": null, "reflectance_percent": {"450 nm": 36, "550 nm": 46, "633 nm": 53, "650 nm": 55}, "permittivity_at_633_nm": {"ε1": -2.4, "ε2": 13}, "interband_ε2": {"0.5 eV": 38, "0.75 eV": 31, "1 eV": 31, "1.25 eV": 28, "1.5 eV": 24, "2 eV": 12, "3 eV": 7.5, "5 eV": 9.2}, "plasmonic_quality_−ε1/ε2_at_633_nm": 0.19, "colour_CIELAB": {"L*": 73, "a*": 3, "b*": 11, "C*": 11}, "sunlight_absorbed_by_an_opaque_piece_percent": 49, "daylight_through_a_10_nm_film_percent": 41, "width_of_hyperbolic_range_eV": 0.0, "absorption_of_a_small_sphere_in_water_um2_per_um3": {"400 to 700 nm": 21, "700 to 1350 nm": 5.4}, "mean_interband_ε2_from_800_to_2500_nm": 30}, "structure": {"cell": {"a": 3.446, "c": 12.454}, "sites": [["Hf", "1a", 0, 0, 0], ["Hf", "1a", 0, 0, 0.3095], ["Hf", "1b", "1/3", "2/3", 0.4981], ["Zr", "1b", "1/3", "2/3", 0.8092], ["C", "1c", "2/3", "1/3", 0.4035], ["C", "1c", "2/3", "1/3", 0.9089], ["Se", "1a", 0, 0, 0.6513], ["Se", "1b", "1/3", "2/3", 0.1551]], "relaxed_in": "r²SCAN", "starting_structure": "a calculated one from the Open Quantum Materials Database"}, "ground_state": {"method": "r²SCAN", "program": "dft", "energy_above_hull_meV_per_atom": 0, "magnetic_order": "none"}, "notes_on_the_results": {"notes": ["The free electrons' plasma energy is 3.13 eV (3.4 across c and 2.4 along c). The plasmon is given for light polarised across c, where the crystal conducts best. That polarisation's ε₁ first rises through zero at 0.77 eV, but with an ε₂ of 37 that is too damped to count as a plasmon. The lowest zero that is sharp, or has little loss, is the plasmon at 21.04 eV.", "Up to 8 eV, the mean ε₂ of the transitions between bands has a local peak of 11 at 5.4 eV. For light polarised across c, the ε₂ of the transitions between bands is already over 1 at 0.3 eV, the lowest energy that is looked at, so no onset is given. A clear window, in which it stays under 1 just above the plasmon, is looked for only where the plasmon lies under 5 eV.", "At 633 nm, by axis, ε is −6.8 + 13i across c and 6.2 + 13i along c. Depending on the polarisation, it reflects 60% across c and 40% along c, a contrast of 19 points by the unrounded values.", "Between 0.5 and 5 eV, a small sphere of it in water absorbs with its most prominent peak at 2.84 eV, where its cross-section for each volume is 26 μm² per μm³ and ε is 0.47 + 6.5i for the polarisation that absorbs most. The sphere's plasmon needs ε₁ near −3.5 and a small ε₂.", "From 1.17 eV to 2.74 eV, ε₁ is negative for one polarisation and positive for another, and that is the widest of several such stretches. But to count as hyperbolic it has to be larger in size than ε₂ in both, and no such range is 0.05 eV wide. Within that stretch it comes nearest at 1.84 eV, where ε is −8.7 + 16i across c and 6.7 + 13i along c."]}, "run_times": {"this_property": ["r²SCAN single point with independent-particle optics (8 atoms, 676 k-points, 59 empty bands, k·p interpolation between the k-points): 79 min on 4 vCPUs (AMD EPYC)."]}}